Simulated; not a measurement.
{"step": "Si3H8* → SiH3SiH2* + SiH3*", "covered_by": "CH3*, 6 in the cell, or 4.8 a nm²", "face": "tetragonal WSi₂(112)", "about": "Part of a network of reactions for the thermal atomic layer deposition of WSi2 on itself. The slab was cut from the crystal at rev-vdW-DF2's lattice (a = 3.226, c = 7.858 Å), and is 8.4 Å thick, with its lowest 57% of atoms held and Si outermost. In rev-vdW-DF2 it had the lowest surface energy of 19 endings of 9 low-index faces that aren't polar, each in its smallest cell, at chemical potentials midway between those of the film's equilibria with its two neighbouring solids. In rev-vdW-DF2's tests of this slab with Cl, CO and an adatom, a finer k-mesh than the energies' moved an energy of adsorption by up to 0.005 eV (0.3%), a wider cell (where the site was the same) by 0.04 eV (2.4%), and more held layers by 0.09 eV (5.5%), where the percentages are of those energies' mean size. Its outer atoms shift off their symmetric places, in patterns that lie within 0.02 eV a cell of one another. The film is taken to be this form of the crystal, though it may grow in another, or be amorphous.", "method": "Plane-wave PAW DFT in our DFT code. rev-vdW-DF2 made the structures and vibrations, from starts that learned potentials proposed, and r²SCAN+rVV10, optB88-vdW and RPBE are single points on those structures. optB88-vdW is close kin to rev-vdW-DF2, so their agreement shows little. RPBE has no dispersion, so it binds large fragments too weakly, to the slab and to each other. A star marks what is adsorbed. Energies are electronic, with no zero-point energy unless they say so. PET-MAD ran with D3 dispersion. The slab is W24Si60, with its lowest 48 atoms held, in a cell of 1.24 nm² by 27.5 Å, with a dipole correction. Its k-mesh is 2×2 shifted for structures and 3×3 for energies, which are extrapolated from a Gaussian smearing of 0.2 eV. Each energy had a search for lower electronic states. rev-vdW-DF2's also tested for a magnet, and the other methods have spin only where it found one. In a bond or a structure the slab's atoms are marked (s) and the layer's (l), and z is from the slab's highest atom under the layer alone. Atoms count as bonded within 1.22 times the sum of their covalent radii plus 0.1 Å, and hollows of different stacking aren't told apart. Wavenumbers are with the slab held still, so by the reduced mass the stretch of a bond to one of its atoms is too low, by up to about half where that atom is much the lighter. The layer is held still too, so the stretch of a heavy atom's bond to one of its light atoms can be several times too low. The layer's copies are spectators, and whatever the equation names is added to them. Every structure has that same count, which stay whole on the slab but are arranged anew, and its energy is taken against the layer alone, as its own search arranged it, which needn't be the lowest way. What is added can squeeze the spectators into the rest of a small cell, which can cost more than on a wide face at this coverage. Only a metal atom that is added, bare or in a complex, may bond to spectators, and not if one of its ligands is their like. Any other bond to one counts as another species, and so as another step. Whether such a layer would form, or last at a process's temperature, isn't tested here. Each reactant and product is at its lowest found, in a cell of its own with the whole layer. But Si3H8* was sought by landing the free molecule, so a lower form may lie behind a barrier. A path may pass through such a form, and the values still count from the given one.", "the_layer_alone_in_rev-vdW-DF2": {"copies_by_their_bonds": {"C to 1 Si": 6}}, "search": "The learned potential PET-MAD began 18 scans and 40 guesses with the bonds half made, tried tops in 128 further arrangements of the spectators, and refined the lowest. DFT tried 3 of its lowest paths, and a lower one may exist. Moves between sites, of the spectators too, are taken to be faster than the step.", "known_errors": ["Against 15 barriers of small molecules on Ru, Rh, Ir and NiAl, derived from measurements (three are those of functionals that match molecular beams, one of them RPBE), the mean absolute error was 0.41 eV (46% of the mean size) in rev-vdW-DF2, 0.50 (55%) in r²SCAN+rVV10, 0.35 (39%) in optB88-vdW and 0.16 (18%) in RPBE. On average rev-vdW-DF2 put the 7 from the gas 0.56 eV (77%) too low, the 5 splittings on the surface 0.29 eV (31%) too low and the 3 recombinations 0.28 eV (22%) too high. In rev-vdW-DF2, 29 differences between them of over 0.2 eV (0.87 on average) were 58% off, and 86% had the right sign. So rev-vdW-DF2 missed our pass mark (0.2 eV and 25%, with differences under 50% off and 85% right in sign). RPBE met it. Trends between faces are barely tested. No measured case had a halogen, a precursor or a large ligand, or was on Mo or a silicide.", "That check is of clean faces. Among spectators only two values were checked, water's binding among O on Ru and CO's barrier to burning among O on Rh (with 0.44 of a layer, against the measured 0.5), and the mean absolute error was 0.18 eV (20% of the mean size) in rev-vdW-DF2, 0.33 (37%) in r²SCAN+rVV10, 0.18 (21%) in optB88-vdW and 0.27 (30%) in RPBE. These are too few for a pass.", "A lower arrangement may exist. A fragment that is no step's reactant has seldom had such a start.", "Of 161 random states and tops on covered faces, a search twice as long from another seed found one lower by over 0.1 eV for 29 (18%), by 1.12 eV at most, and only a higher one for 25. It found one for 1 of the 2 that had none.", "In 14 random cases with no spin in the narrower cells, VASP's r²SCAN+rVV10 gave the saddles' heights over their two ends within 0.008 eV of this program's on average (1.0% of their mean size), and 0.04 eV at worst."], "outcome": "The top is a saddle that was converged on DFT's forces, with a negative curvature along its mode. DFT relaxations from its two sides gave the structures before and after it. Those could stop at 0.05 eV/Å, so either may be a shelf and no true minimum. It's the highest point of a path of several stages, not all of which DFT followed. The reactants are still whole on both sides of this saddle, so it only changes how they're bound. ", "top_above_the_reactants_eV": {"covered": {"rev-vdW-DF2": 1.68, "r²SCAN+rVV10": 1.8, "optB88-vdW": 1.74, "RPBE": 2.62, "range": "0.94 eV, 48% of their mean size (0.12 eV without RPBE)"}, "clean": {"rev-vdW-DF2": 0.51, "r²SCAN+rVV10": 0.44, "optB88-vdW": 0.62, "RPBE": 0.73}}, "top_above_the_free_molecule_eV": {"covered": {"rev-vdW-DF2": 1.31, "r²SCAN+rVV10": 1.42, "optB88-vdW": 1.23, "RPBE": 2.91, "range": "1.68 eV, 98% of their mean size (0.19 eV without RPBE)", "signs": "agree"}, "clean": {"rev-vdW-DF2": -0.04, "r²SCAN+rVV10": -0.08, "optB88-vdW": -0.02, "RPBE": 1.01}}, "top_above_the_products_eV": {"covered": {"rev-vdW-DF2": 1.22, "r²SCAN+rVV10": 1.43, "optB88-vdW": 1.1, "RPBE": 0.83, "range": "0.60 eV, 52% of their mean size (0.33 eV without RPBE)"}, "clean": {"rev-vdW-DF2": 1.91, "r²SCAN+rVV10": 2.02, "optB88-vdW": 1.99, "RPBE": 2.17}}, "reaction_energy_eV": {"covered": {"rev-vdW-DF2": 0.46, "r²SCAN+rVV10": 0.38, "optB88-vdW": 0.64, "RPBE": 1.79, "range": "1.41 eV, 172% of their mean size (0.26 eV without RPBE)", "signs": "agree"}, "clean": {"rev-vdW-DF2": -1.4, "r²SCAN+rVV10": -1.58, "optB88-vdW": -1.38, "RPBE": -1.44}}, "rise_of_the_top_from_the_clean_face_eV": {"rev-vdW-DF2": 1.35, "r²SCAN+rVV10": 1.5, "optB88-vdW": 1.25, "RPBE": 1.9, "range": "0.65 eV, 43% of their mean size (0.25 eV without RPBE)", "signs": "agree"}, "rates": {"about": "By transition-state theory, at kT/h over the highest in free energy of the top and the two sides, with no tunnelling, diffusion or count of equivalent paths. Where two fragments meet, a constant is per site, and is to be multiplied by both coverages. The adsorbate's atoms vibrate harmonically on a rigid slab, with imaginary modes and those under 50 cm⁻¹ raised to that, which understates the entropy of what is loosely bound. They leave out the layer's own vibrations and the entropy of its arrangements.", "°C": [200, 300, 400], "forward": {"rev-vdW-DF2_zero_point_change_to_the_top_eV": -0.03, "rev-vdW-DF2_prefactor_over_the_top_at_300_°C_per_s": "4.3e+11", "log10_rate_constant_per_s": {"rev-vdW-DF2": [-6.0, -2.9, -0.8], "r²SCAN+rVV10": [-7.3, -4.0, -1.7], "optB88-vdW": [-6.7, -3.5, -1.2], "RPBE": [-16.0, -11.2, -7.8], "range": [10.0, 8.3, 7.0], "range_without_RPBE": [1.3, 1.1, 0.9]}}, "backward": {"rev-vdW-DF2_zero_point_change_to_the_top_eV": -0.04, "rev-vdW-DF2_prefactor_over_the_top_at_300_°C_per_s": "7.0e+13", "log10_rate_constant_per_s": {"rev-vdW-DF2": [1.1, 3.4, 5.0], "r²SCAN+rVV10": [-1.1, 1.6, 3.5], "optB88-vdW": [2.4, 4.5, 6.0], "RPBE": [5.3, 6.9, 8.0], "range": [6.4, 5.3, 4.5], "range_without_RPBE": [3.5, 2.9, 2.5]}}, "from_the_gas": {"about": "Of an ideal gas that is trapped at every collision, and then either leaves or takes this step, on 15 sites a nm². It assumes a free way to where the path begins, which may be a ready hole in the layer, so the real chance may be orders of magnitude lower.", "collisions_per_site_and_s_at_10_Pa": [8400.0, 7600.0, 7000.0], "log10_chance_per_collision_if_the_way_in_is_free": {"rev-vdW-DF2": [-19.6, -17.0, -15.2], "r²SCAN+rVV10": [-20.8, -18.0, -16.0], "optB88-vdW": [-18.7, -16.3, -14.5], "RPBE": [-36.7, -31.1, -27.2], "range": [18.0, 14.8, 12.7], "range_without_RPBE": [2.1, 1.7, 1.5]}}}, "in_rev-vdW-DF2": {"apart": {"Si3H8*": "it lies clear of the slab", "SiH3SiH2*": "Si to 1 Si and 1 W; H to 1 Si", "SiH3*": "Si to 1 Si and 1 W"}, "along_the_path": {"before": {"eV_against_the_top_on_the_structures_mesh": -0.71, "parting_Si5–Si8_Å": 2.35, "bonded": "it lies clear of the slab"}, "top": {"eV_against_the_top_on_the_structures_mesh": 0.0, "parting_Si5–Si8_Å": 2.55, "bonded": "Si to 1 Si (×2)"}, "after": {"eV_against_the_top_on_the_structures_mesh": -0.42, "parting_Si5–Si8_Å": 3.05, "bonded": "Si to 1 Si (×2)"}}, "at_the_top": {"bonds_to_the_slab_Å": {"Si5–Si(s)": [2.65], "Si8–Si(s)": [2.8]}, "own_bonds_Å": {"Si1–H2": 1.49, "Si1–H3": 1.5, "Si1–H4": 1.49, "Si1–Si5": 2.38, "Si5–H6": 1.51, "Si5–H7": 1.5, "Si5–Si8": 2.55, "Si8–H9": 1.5, "Si8–H10": 1.49, "Si8–H11": 1.5}, "bader_charge_e": -0.0, "bader_charges_e": {"Si1": 1.94, "Si5": 1.26, "Si8": 1.91}, "work_function_eV": {"the_layer_alone": 4.12, "with_it": 4.24}, "wavenumbers_cm-1": "175i 49 70 78 95 135 154 205 212 292 374 408 421 447 486 509 639 679 797 833 853 890 911 922 937 1991 2089 2101 2132 2144 2155 2168 2201", "to_the_nearest_spectators_Å": ["H7–H(l) 2.05", "H10–H(l) 2.31", "H9–H(l) 2.41"], "structure_Å": "Si1 0.00 0.00 3.98; H2 -1.34 -0.41 3.47; H3 -0.12 1.35 4.62; H4 0.43 -0.97 5.02; Si5 1.57 0.11 2.19; H6 1.24 1.34 1.38; H7 2.92 0.36 2.79; Si8 1.75 -2.42 2.42; H9 2.51 -3.60 1.90; H10 0.33 -2.80 2.66; H11 2.42 -2.10 3.73; Si(s) 1.83 -1.20 -0.10; H(l) 4.46 1.65 2.43; H(l) -1.77 -3.70 2.35; H(l) 4.86 -3.86 2.38"}}, "notes": ["In RPBE the reactant lies above the free molecule at this structure, so barriers and rates from that state mean little there."], "doubts": ["Some of these results are doubtful; see the notes after them."], "notes_on_the_results": {"doubts": ["In rev-vdW-DF2 2 of 3 starts of SiH3* on the clean face didn't stay as they were. The lowest of those became SiH2* + H*, 0.44 eV below the given state, which may be short-lived."]}, "run_times": ["a search for a fragment's layers with the learned potential PET-MAD (156 atoms): 7,983 s on 16 vCPUs (AMD EPYC).", "anneals by molecular dynamics, and relaxations with a learned potential, and not DFT (108 atoms): 103 s on one shared H100.", "relaxations with a learned potential, and not DFT (108 atoms): 1 s on one shared H100.", "rev-vdW-DF2 relaxation of a slab in our DFT code, 2 runs (108 atoms): 119 to 185 s each on 16 vCPUs (AMD EPYC, Intel Xeon).", "rev-vdW-DF2 single point on a slab in our DFT code, with a search for lower electronic states, 4 runs (108 to 119 atoms): 53 to 310 s each on 16 vCPUs (AMD EPYC, Intel Xeon).", "a search for a fragment's poses with the learned potential PET-MAD (95 atoms): 637 s on 16 vCPUs (AMD EPYC).", "a search for a step's saddles with the learned potential PET-MAD, 2 runs (95 to 119 atoms): 2,013 to 5,829 s each on 16 vCPUs (AMD EPYC, Intel Xeon).", "a search for a fragment's poses among spectators with the learned potential PET-MAD (119 atoms): 399 s on 16 vCPUs (AMD EPYC).", "rev-vdW-DF2 search for a saddle and its ends in our DFT code, with the learned potential PET-MAD choosing the steps (119 atoms): 2,838 s on 16 vCPUs (Intel Xeon).", "r²SCAN+rVV10 single point on a slab in our DFT code, with a search for lower electronic states, 2 runs (108 to 119 atoms): 111 to 257 s each on 16 vCPUs (AMD EPYC, Intel Xeon).", "optB88-vdW single point on a slab in our DFT code, with a search for lower electronic states, 2 runs (108 to 119 atoms): 39 to 127 s each on 16 vCPUs (AMD EPYC, Intel Xeon).", "RPBE single point on a slab in our DFT code, with a search for lower electronic states, 2 runs (108 to 119 atoms): 44 to 60 s each on 16 vCPUs (AMD EPYC, Intel Xeon).", "rev-vdW-DF2 force constants of an adsorbate by finite differences in our DFT code, 2 runs (119 atoms): 890 to 1,106 s each on 16 vCPUs (Intel Xeon)."]}